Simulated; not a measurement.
{"material": "amorphous SiO₂/largely crystalline HfO₂ with an oxide layer of La, at 10.9×10¹⁴ cations/cm²", "family": "thinner and thicker dipole layers between amorphous silica and largely crystalline hafnia", "design": {"dopant": "La", "codopant": null, "share": 50, "cations": 12}, "added_cations_1e14_per_cm2": {"La": 10.88}, "method": "Learned potentials made this structure. NEP89 quenched the two films, and PET-MAD relaxed them, and then, with every mass set to 25 u, melted the middle of the stack at 5000 K, held it at 3200 K for 4.5 ps, cooled it to 1400 K in 9 ps and then to 100 K, and relaxed it. r²SCAN at 500 eV (PAW, Γ point, dipole correction) then relaxed it for up to 12 steps, towards 0.12 eV/Å. Atoms tagged 0 stayed where the potentials put them, and those tagged 2 moved as one body. The undoped stacks' and crystalline oxides' values were calculated beforehand in the DFT code, with the same PAW files. A threshold shift is the vacuum step of a blank, which is the same stack with a layer of HfO₂, less this stack's. The blank's layer has as many cations as this one. What HSE06 adds to the blank is taken from a blank with eight. No cell was tested for whether bonds still join the silica to the hafnia.", "check_against_measurements": "At this dose the method failed its check. With La, Al and Y, mean shifts from the blank were 0.37 V off, where predicting no shift gives 0.29, though the three came out in the measured order. From the stack with no layer, which wasn't the check's zero, they were 0.20 V off. The measured values were interpolated or scaled from other doses, and the other elements and quantities are unchecked at this one. Measured with La alone, in other stacks: −55 mV for each 10¹⁴/cm² (Suarez-Segovia et al., IEEE Electron Device Letters), and −0.35 V from a cap of unknown dose (Sato et al., VLSI Symposium 2008).", "limits": "There is no silicon channel, gate metal or fixed charge, and the layer was put at the interface by hand. The potentials have no explicit long-range electrostatics. PET-MAD's energies favour large dipoles more than r²SCAN's do, so it probably exaggerates differences between layers. The slab's free faces can set its gap. The melt's height is fixed by an assumed volume for each oxide, which the added thickness mostly repeats.", "note": "This is one small glass. Its step scatters from glass to glass by 0.6 to 1.2 V, depending on the layer, so only the mean of many is a prediction. A state's shares are as the DFT code divides it among the atoms, and another division would give other shares.", "zero_of_the_shifts": "The blank only adds HfO₂ to HfO₂, which should shift nothing, yet its vacuum step lies 0.41 ± 0.05 V from that of the stack with no layer, for an unknown cause. So the zero of these shifts is unsure by about that much, and those from the blank were mostly more negative than the measured ones.", "threshold_shift_of_all_cells_V": {"mean": -0.911, "standard_error": 0.063, "cells": 128, "mean_from_the_stack_with_no_layer": -0.501}, "r2SCAN": {"vacuum_step_hafnia_less_silica_eV": -1.063, "slab_gap_eV": 3.594, "highest_filled_state_shares": {"Si": 0.0, "O": 0.94, "Hf": 0.03, "La": 0.03}, "lowest_empty_state_shares": {"Si": 0.0, "O": 0.43, "Hf": 0.54, "La": 0.02}, "threshold_shift_V": -0.461, "largest_force_left_eV_per_angstrom": 0.087, "dopants": {"La": {"effective_coordination_number": 5.42, "oxygen_bond_angstrom": 2.432, "share_of_its_oxygens_on_Si": 0.36, "share_of_its_oxygens_on_Hf": 0.62}}, "Si_O_Si_bridges": 41, "oxygens_on_one_Si": 14, "O_O_bonds": 0}, "structure_from_the_learned_potentials": {"cell_angstrom": [10.5, 10.5, 31.0], "elements": "Si O O O O O O O O O Si Si O Si O O O O O Si O O Si Si Si O O Si O O O O O Si Si Si Si O O O Si O Si O O Si O Si O O O O O O O Si Si O O Si O Si Si O O Si O O O O O Si Hf Hf O Hf Hf O O O Hf O Hf O O O O O O O O O O O Hf Hf O O O O O O O O O O O Hf O O O Hf O Hf Hf O Hf O O Hf O Hf Hf O O Hf O O Hf O O Hf Hf O Hf O O O Hf O Hf O O Hf O La La O O La O O O O La O La O O La O La O La La La La O O O O O O La", "tags": "010010000000111110100001100110100011110101010110101010110010011000011110111212122212222222211122112221121221121212111212122211122111212111121221111111111111111111111111111111", "positions_angstrom": [[1.001, 0.464, 6.25], [0.389, 9.07, 9.912], [0.733, 9.462, 5.624], [10.414, 1.648, 5.909], [2.746, 8.223, 10.313], [9.079, 9.995, 8.588], [3.467, 5.588, 7.463], [7.79, 6.24, 5.262], [2.524, 7.428, 5.637], [0.857, 7.606, 7.575], [3.625, 1.691, 6.714], [9.263, 5.832, 5.845], [8.192, 2.798, 14.216], [4.335, 8.157, 10.614], [7.579, 2.333, 10.197], [2.25, 5.098, 13.559], [8.851, 7.12, 11.573], [1.061, 4.887, 7.812], [2.529, 5.532, 19.217], [0.24, 6.236, 8.205], [2.949, 3.075, 7.201], [9.174, 3.035, 7.942], [0.988, 7.881, 5.973], [6.702, 7.608, 14.198], [0.637, 5.029, 13.711], [4.939, 6.402, 5.314], [7.831, 2.153, 5.884], [0.736, 1.132, 11.671], [0.147, 6.303, 9.804], [4.55, 7.909, 7.394], [4.962, 1.743, 10.245], [6.599, 3.22, 7.942], [0.977, 0.293, 7.856], [2.572, 4.368, 8.075], [9.693, 2.234, 14.014], [0.035, 10.413, 9.088], [10.344, 6.485, 11.354], [7.666, 9.149, 10.492], [10.41, 6.859, 5.252], [6.912, 8.372, 12.762], [3.802, 6.824, 6.429], [7.922, 4.796, 9.699], [9.294, 2.764, 6.318], [5.71, 3.783, 11.604], [5.089, 1.95, 6.046], [8.284, 8.698, 11.944], [2.848, 4.2, 9.646], [7.906, 3.385, 8.919], [1.506, 10.16, 11.946], [3.947, 0.714, 7.947], [6.641, 6.016, 13.746], [9.305, 6.053, 7.469], [0.224, 1.14, 10.141], [6.349, 5.993, 7.424], [9.367, 9.396, 12.831], [6.258, 2.283, 11.157], [7.565, 9.588, 8.918], [6.233, 4.165, 5.487], [0.001, 5.1, 12.167], [6.339, 5.727, 5.817], [6.504, 0.295, 8.692], [4.969, 0.48, 9.208], [1.442, 8.78, 11.074], [2.498, 0.951, 5.802], [7.126, 8.416, 7.899], [6.422, 2.822, 6.355], [9.533, 4.225, 5.593], [1.936, 2.07, 12.203], [5.402, 7.199, 9.687], [4.489, 7.407, 12.022], [4.732, 9.666, 10.148], [5.906, 7.376, 8.129], [0.853, 4.962, 20.194], [7.629, 0.099, 20.343], [0.777, 6.63, 21.507], [8.888, 7.032, 25.319], [5.369, 8.565, 21.496], [1.885, 8.286, 23.734], [3.663, 9.597, 22.131], [1.888, 0.312, 23.929], [3.637, 9.698, 24.218], [5.387, 8.286, 23.736], [8.016, 3.217, 21.169], [0.141, 5.882, 25.742], [3.637, 3.075, 25.689], [8.888, 5.56, 23.933], [0.138, 8.322, 25.691], [5.386, 3.036, 23.733], [7.134, 3.074, 25.689], [7.137, 8.324, 25.694], [3.639, 0.635, 25.743], [6.39, 1.098, 16.039], [0.916, 0.695, 19.258], [7.738, 6.156, 17.39], [3.638, 4.447, 24.218], [0.138, 9.697, 24.221], [2.991, 1.364, 20.93], [7.186, 3.825, 19.376], [0.138, 3.074, 25.687], [7.137, 0.635, 25.748], [1.888, 3.037, 23.733], [4.914, 6.663, 18.412], [9.185, 4.832, 20.709], [3.638, 5.884, 25.745], [8.865, 9.099, 19.884], [8.887, 8.286, 23.736], [5.39, 0.311, 23.929], [2.902, 7.17, 17.96], [7.115, 9.564, 22.103], [5.386, 5.561, 23.93], [8.473, 3.455, 17.102], [7.137, 9.697, 24.223], [6.944, 4.44, 22.184], [1.889, 7.032, 25.316], [0.848, 1.239, 21.127], [0.871, 3.256, 21.186], [6.145, 2.195, 14.469], [8.887, 0.31, 23.934], [9.886, 9.785, 17.2], [5.388, 1.782, 25.317], [1.888, 8.564, 19.561], [8.887, 1.782, 25.318], [5.387, 7.032, 25.319], [7.136, 5.885, 25.743], [5.769, 9.663, 19.799], [6.677, 2.464, 17.597], [7.756, 1.075, 18.555], [0.138, 0.635, 25.743], [1.889, 1.784, 25.316], [9.142, 1.447, 21.031], [0.598, 9.795, 21.963], [2.052, 8.207, 21.59], [7.136, 4.448, 24.218], [3.922, 3.915, 21.903], [0.139, 4.448, 24.217], [6.037, 3.722, 15.878], [3.822, 7.193, 21.283], [1.068, 7.703, 17.15], [0.035, 8.57, 18.652], [1.89, 5.562, 23.926], [8.762, 4.968, 18.602], [3.634, 8.325, 25.688], [8.887, 3.036, 23.734], [4.548, 2.096, 21.965], [6.35, 1.468, 12.54], [6.164, 8.211, 17.533], [2.299, 0.911, 14.563], [10.427, 6.166, 14.595], [0.17, 3.56, 14.291], [3.275, 7.323, 14.313], [7.98, 7.764, 15.173], [9.955, 1.608, 12.54], [6.564, 7.034, 20.925], [0.078, 4.057, 18.514], [8.805, 7.229, 21.48], [4.12, 2.45, 14.379], [3.303, 3.788, 11.75], [4.739, 2.528, 18.178], [3.878, 8.964, 17.532], [3.644, 3.766, 16.482], [3.21, 6.066, 16.276], [10.214, 8.708, 15.113], [2.261, 1.715, 16.745], [8.175, 5.146, 15.364], [5.02, 5.353, 20.37], [6.718, 5.844, 11.316], [3.334, 0.45, 18.634], [9.884, 6.692, 19.165], [5.398, 8.043, 15.038], [0.935, 7.533, 12.0], [6.326, 1.832, 21.12], [10.295, 1.145, 15.065], [2.026, 9.184, 14.624], [10.182, 1.666, 17.49]]}, "structure_after_r2SCAN": {"cell_angstrom": [10.5, 10.5, 31.0], "elements": "Si O O O O O O O O O Si Si O Si O O O O O Si O O Si Si Si O O Si O O O O O Si Si Si Si O O O Si O Si O O Si O Si O O O O O O O Si Si O O Si O Si Si O O Si O O O O O Si Hf Hf O Hf Hf O O O Hf O Hf O O O O O O O O O O O Hf Hf O O O O O O O O O O O Hf O O O Hf O Hf Hf O Hf O O Hf O Hf Hf O O Hf O O Hf O O Hf Hf O Hf O O O Hf O Hf O O Hf O La La O O La O O O O La O La O O La O La O La La La La O O O O O O La", "tags": "010010000000111110100001100110100011110101010110101010110010011000011110111212122212222222211122112221121221121212111212122211122111212111121221111111111111111111111111111111", "positions_angstrom": [[1.001, 0.464, 6.25], [0.432, 9.019, 9.866], [0.733, 9.462, 5.624], [10.414, 1.648, 5.909], [2.774, 8.072, 10.288], [9.079, 9.995, 8.588], [3.467, 5.588, 7.463], [7.79, 6.24, 5.262], [2.524, 7.428, 5.637], [0.857, 7.606, 7.575], [3.625, 1.691, 6.714], [9.263, 5.832, 5.845], [8.434, 2.532, 14.154], [4.359, 8.114, 10.628], [7.67, 2.278, 10.14], [2.375, 5.022, 13.315], [8.861, 7.107, 11.528], [1.061, 4.887, 7.812], [3.308, 4.821, 18.919], [0.24, 6.236, 8.205], [2.949, 3.075, 7.201], [9.174, 3.035, 7.942], [0.988, 7.881, 5.973], [6.883, 7.421, 14.175], [0.789, 4.956, 13.582], [4.939, 6.402, 5.314], [7.831, 2.153, 5.884], [0.903, 1.063, 11.604], [0.16, 6.287, 9.793], [4.55, 7.909, 7.394], [5.023, 1.715, 10.266], [6.599, 3.22, 7.942], [0.977, 0.293, 7.856], [2.572, 4.368, 8.075], [9.969, 2.101, 13.966], [0.051, 10.376, 9.082], [10.339, 6.45, 11.335], [7.626, 9.129, 10.481], [10.41, 6.859, 5.252], [6.992, 8.297, 12.793], [3.802, 6.824, 6.429], [7.936, 4.789, 9.686], [9.294, 2.764, 6.318], [5.899, 3.663, 11.654], [5.089, 1.95, 6.046], [8.292, 8.679, 11.902], [2.885, 4.187, 9.629], [7.906, 3.385, 8.919], [1.619, 10.077, 11.868], [3.947, 0.714, 7.947], [6.904, 5.852, 13.66], [9.305, 6.053, 7.469], [0.328, 1.1, 10.104], [6.349, 5.993, 7.424], [9.397, 9.421, 12.717], [6.392, 2.176, 11.141], [7.565, 9.588, 8.918], [6.233, 4.165, 5.487], [-0.033, 5.058, 12.134], [6.339, 5.727, 5.817], [6.504, 0.295, 8.692], [4.967, 0.46, 9.212], [1.485, 8.693, 11.024], [2.498, 0.951, 5.802], [7.126, 8.416, 7.899], [6.422, 2.822, 6.355], [9.533, 4.225, 5.593], [2.134, 1.964, 12.118], [5.421, 7.192, 9.677], [4.561, 7.366, 12.025], [4.686, 9.646, 10.144], [5.906, 7.376, 8.129], [1.637, 4.338, 19.958], [8.385, -0.44, 20.057], [1.604, 5.971, 21.267], [9.729, 6.389, 25.033], [6.199, 7.943, 21.222], [2.725, 7.644, 23.448], [4.488, 8.955, 21.854], [2.728, -0.331, 23.643], [4.478, 9.056, 23.932], [6.228, 7.644, 23.45], [8.873, 2.665, 20.9], [0.981, 5.24, 25.456], [4.478, 2.433, 25.403], [9.728, 4.917, 23.646], [0.978, 7.679, 25.405], [6.226, 2.393, 23.447], [7.974, 2.432, 25.402], [7.977, 7.682, 25.408], [4.479, -0.008, 25.457], [6.731, 0.726, 15.922], [1.629, -0.066, 19.025], [8.439, 5.758, 17.265], [4.478, 3.804, 23.932], [0.978, 9.054, 23.934], [3.739, 0.739, 20.684], [7.973, 3.334, 19.162], [0.978, 2.431, 25.401], [7.977, -0.008, 25.461], [2.728, 2.394, 23.447], [5.621, 5.98, 18.087], [9.995, 4.32, 20.419], [4.479, 5.242, 25.459], [9.599, 8.57, 19.53], [9.727, 7.644, 23.45], [6.23, -0.332, 23.642], [3.655, 6.656, 17.88], [7.958, 8.941, 21.813], [6.227, 4.918, 23.643], [9.097, 3.052, 16.863], [7.977, 9.054, 23.936], [7.774, 3.833, 21.912], [2.729, 6.389, 25.03], [1.62, 0.562, 20.877], [1.601, 2.609, 20.906], [6.446, 1.892, 14.402], [9.727, -0.332, 23.647], [10.478, 9.336, 16.923], [6.228, 1.139, 25.03], [2.608, 7.904, 19.368], [9.728, 1.14, 25.032], [6.227, 6.389, 25.032], [7.976, 5.243, 25.456], [6.551, 9.118, 19.574], [7.303, 2.054, 17.436], [8.415, 0.597, 18.288], [0.978, -0.008, 25.457], [2.729, 1.141, 25.03], [9.946, 0.853, 20.701], [1.365, 9.135, 21.714], [2.884, 7.543, 21.334], [7.976, 3.805, 23.932], [4.746, 3.3, 21.637], [0.979, 3.805, 23.931], [6.506, 3.368, 15.87], [4.639, 6.58, 20.922], [1.984, 7.422, 16.853], [0.824, 8.128, 18.309], [2.731, 4.919, 23.64], [9.542, 4.499, 18.34], [4.474, 7.683, 25.402], [9.727, 2.393, 23.448], [5.354, 1.486, 21.676], [6.564, 1.25, 12.432], [6.899, 7.72, 17.425], [2.679, 0.727, 14.392], [10.7, 6.099, 14.54], [0.299, 3.519, 14.204], [3.409, 7.091, 14.442], [8.173, 7.587, 15.146], [10.144, 1.55, 12.468], [7.392, 6.455, 20.55], [0.827, 3.51, 18.246], [9.652, 6.757, 21.145], [4.463, 2.253, 14.332], [3.494, 3.677, 11.674], [5.454, 2.152, 18.262], [4.642, 8.434, 17.556], [4.142, 3.421, 16.662], [3.723, 5.57, 16.145], [10.434, 8.577, 14.76], [2.805, 1.292, 16.668], [8.47, 4.843, 15.201], [5.876, 4.698, 20.055], [6.744, 5.81, 11.299], [4.051, -0.035, 18.37], [10.737, 6.207, 18.845], [5.587, 7.762, 15.034], [0.909, 7.507, 11.989], [7.159, 1.264, 20.883], [10.696, 1.022, 14.942], [2.259, 9.044, 14.42], [10.808, 1.207, 17.385]]}, "run_times": ["melt and quench of 2 cells with the learned potential PET-MAD, 64 runs (174 atoms): 2,395 to 6,739 s each on 4 vCPUs (AMD EPYC, Intel Xeon).", "r²SCAN relaxation, 128 runs (174 atoms): 139 to 1,175 s each on 16 vCPUs (AMD EPYC, Intel Xeon).", "HSE06 single point, 4 runs (174 atoms): 492 to 1,382 s each on 16 vCPUs (AMD EPYC, Intel Xeon)."]}